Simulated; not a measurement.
{"defect": "As in place of Ga (an antisite)", "place": "3.1 Å into the In₀.₅Ga₀.₅As from interface 1, the upper cation-terminated (001) face of In₀.₅Ga₀.₅As under Al₂O₃", "stack": "Al₂O₃ on cation-terminated In₀.₅Ga₀.₅As(001)", "series": ["As on the Ga site of In₀.₅Ga₀.₅As in a stack of Al₂O₃ on cation-terminated In₀.₅Ga₀.₅As(001), by its depth at interface 1, the upper cation-terminated (001) face of In₀.₅Ga₀.₅As under Al₂O₃"], "model": "The clean cell has 262 atoms and is 11.8 × 11.7 Å in the plane. It repeats 19 Å of In₀.₅Ga₀.₅As and 13 Å of amorphous Al₂O₃, with no vacuum. The cell is a periodic stack of 19 Å of In₀.₅Ga₀.₅As(001), at its own r²SCAN lattice in the plane, and 13 Å of amorphous Al₂O₃, of about 3.2 g/cm³. The alloy is ordered, with In and Ga in alternate planes that are normal to the interface. The channel's two faces have 19 In–O, 14 Ga–O and 2 Ga–H bonds. The film has just enough oxygen to close every shell. The learned potentials NEP89 and PET-MAD melted the film and cooled it over about 140 ps, with restraints that kept the faces' chosen bonds, the layers and a small dipole, and kept it from crystallising. It was chosen from several such quenches for a clean gap and a weak field in the channel, in r²SCAN. r²SCAN made and undid 12 defects in it, to let it settle, and relaxed its atoms and its period. A real interface has many local structures, and this is only one model. The disorder of so small a cell leaves a built-in field of about 0.5 V/nm in the film, in HSE06, which shifts its levels with depth.", "method": "Plane-wave PAW DFT in our DFT code, with waves that fade out about a cutoff of 510 eV and end at 561, the one k-point (¼, ¼, ¼) and 0.01 eV of Gaussian smearing. The meta-GGA r²SCAN and the screened hybrid HSE06 each relaxed all the atoms, at a fixed lattice. The learned potential PET-MAD, which knows no charge, relaxed 46 starts near this site and proposed 18 forms. Rough neutral single points, and then the relaxed states' orbitals, suggested which charges could be stable with the Fermi level between about -0.2 and 1.2 eV on HSE06's scale below. No charge past ±4 was tried, nor past ±2 in a cell that differs from the clean one only by an O atom or an added H. r²SCAN relaxed the likeliest forms, and some that were built by rule, with the charge +2, +1, 0, −1 or −2. In each charge that it held, it also relaxed any new form among the lowest two that another learned potential found from those forms and 32 or more distortions. That search had two rounds, whose starts and forms are counted together, repeats included. The second had more and other distortions, and handed up to twice as many forms to r²SCAN. HSE06 relaxed the lowest of them and further starts, with the charge +2, +1, 0, −1 or −2. Each charge's lowest state was then solved again, in every functional, with a free spin and a search for lower electronic states. A charge counts only if it stays at the defect. Its periodic images are removed by this study's own solution of Komsa and Pasquarello's model, with a Gaussian charge and a fitted dipole between layers of calculated permittivity, lined up at the far atoms. As a check, HSE06 relaxed each state again in a cell of twice the area, without that search. A layer's band edges are calculated apart, in the same functional on a k-mesh, and lined up by the potential at its inner atoms. They are the bulk material's, and lack a thin layer's confinement, though a monolayer's are those of the lone sheet. A crystal's have r²SCAN's shift from spin–orbit coupling, which nothing else has, and a glass's lie in the tails of its bands. No energy has vibrations or temperature.", "known_errors": "Against 10 measured levels of dangling bonds at Si and SiC under SiO₂, HSE06 was 0.58 eV off on average (28% of the gap). That failed our check, as it did no better between like cases than predicting no change. On Si its +1/0 levels were on average 0.31 eV too low (28%), and its 0/−1 levels 0.13 eV too high (12%). On SiC those of a C adatom over a second-layer C, which may not be the measured centre, were 2.01 eV too high (62%). Against 46 measured levels of main-group defects in bulk crystals, placed in the middle of such stacks' channels, HSE06 gave a value for 43, and was 0.13 eV off on average (7% of the gap). That missed our marks, but beat predicting no change between like cases. Against 24 measured levels of transition metals placed likewise, HSE06 was 0.18 eV off on average (13% of the gap). That passed our check. Against 9 measured levels in insulators, which are less surely assigned, HSE06 gave a value for 7, and was 0.54 eV off on average (8% of the insulator's calculated gap), mostly too low. That missed our marks, but beat predicting no change between like cases. Against 36 measured valence offsets at insulators, HSE06 was 0.73 eV off on average (36% of their size), mostly too low. That missed our marks, but beat predicting no change between like cases. HSE06's isotropic hyperfine couplings were a median of 22% from 9 measured ones. That missed our marks, but beat predicting no change between like cases. This stack's HSE06 barrier for holes from In₀.₅Ga₀.₅As into amorphous Al₂O₃, as a mean over its interfaces, is 0.50 eV (19%) under one laboratory's measurement. This stack's HSE06 barrier for electrons from the valence edge of In₀.₅Ga₀.₅As into amorphous Al₂O₃, as a mean over its interfaces, is 0.08 eV (2%) under the median of 2 laboratories' measurements. A 4×4 k-mesh moved r²SCAN's formation energies of seven defects by up to 0.03 eV (about 1%) in a stack on Si that is 12 Å wide, and a Si vacancy's by 0.18 eV (about 5%) in one of 11 Å. The search for forms had one round unless the method says two, and it can miss a lower one, above all in a glass. After one round, a harder search put some charge over 0.1 eV lower in r²SCAN in 18 of 70 random defects, by 0.55 eV on average (19% of those formation energies) and up to 1.3. After two, a third round did so in 8 of 50 others, by 0.47 eV on average (23% of those formation energies) and up to 1.0. A state with fewer than two unpaired electrons had our DFT code's light search for lower electronic states, and its standard one lowered none of 180 such states. In 139 defects, VASP's r²SCAN levels on the same structures differed by 0.02 eV on average (0.8% of the first layer's HSE06 gap).", "notes": ["In charge 0 the atoms ended in different forms in HSE06 and r²SCAN, so part of their difference is one of structure.", "In HSE06's charge 0 one of the stack's own H atoms has left its bond (Ga102–H114), which makes another defect. Its energy and levels include that reaction."], "conventions": "Edges, levels and orbitals count from each functional's own valence edge of In₀.₅Ga₀.₅As, where that layer comes nearest to the defect. A formation energy has the Fermi level there, and exchanges atoms with grey As and α-Ga. A solid element has its r²SCAN structure, with rVV10 for As, a dense k-mesh, and no spin unless it's Cr, Mn, Fe, Co or Ni. A hybrid's energy for a metal is a doubtful zero, as the program often warned there of an unstable state, and its search lowered Co and Ni by 0.1 to 0.3 eV an atom. Atoms keep their numbers in the clean stack. The near atoms' places count from the defect's centre, with z across the layers. Each is at its periodic image nearest that, so a bond may cross the cell's edge. An IAO charge is an atom's charge in our DFT code's intrinsic atomic orbitals. A distortion includes any shift of whole layers against each other, which so small a cell can exaggerate.", "the_site_in_the_clean_stack_in_HSE06": {"atoms": [{"atom": "Ga86", "bonds_angstrom": ["As 2.446", "As 2.471", "As 2.476", "As 2.481"], "bond_angles_degrees": [104.4, 107.7, 109.6, 110.4, 111.3, 113.2], "iao_charge": 0.1}]}, "band_edges_eV": {"HSE06": {"In₀.₅Ga₀.₅As": {"valence": 0.0, "conduction": 0.52}, "amorphous Al₂O₃": {"valence": -2.38, "conduction": 3.06}}, "HISS": {"In₀.₅Ga₀.₅As": {"valence": 0.0, "conduction": 0.84}, "amorphous Al₂O₃": {"valence": -2.89, "conduction": 3.62}}, "TASK": {"In₀.₅Ga₀.₅As": {"valence": 0.0, "conduction": 0.83}, "amorphous Al₂O₃": {"valence": -1.92, "conduction": 4.2}}, "r²SCAN": {"In₀.₅Ga₀.₅As": {"valence": 0.0, "conduction": 0.19}, "amorphous Al₂O₃": {"valence": -1.76, "conduction": 2.62}}, "G₀W₀ from HSE06, in the bulk crystal, on HSE06's scale, with no like correction to the defect's levels": {"known_error": "G₀W₀'s edges aren't shown to be better than the hybrids'. It has no vertex terms or vibrations, its gap of Si is 1.41 eV, or 26% over the 1.12 measured at room temperature, and a start from r²SCAN made seven crystals' gaps 6 to 15% narrower.", "In₀.₅Ga₀.₅As": {"valence": -0.53, "conduction": 0.14}}}, "lowest held charges as the Fermi level rises through the gap of In₀.₅Ga₀.₅As": {"HSE06": ["+2", "+1", "0"], "HISS": ["+2", "+1", "0"], "TASK": ["+2", "+1", "0"], "r²SCAN": ["+1"]}, "charge_transition_levels": [{"charges": "+2/+1", "eV": {"HSE06": 0.23, "HISS": 0.39, "TASK": 0.14, "r²SCAN": -0.02}, "against In₀.₅Ga₀.₅As": {"in the gap": ["HSE06", "HISS", "TASK"], "under the valence edge": ["r²SCAN"]}, "in_HSE06": {"both_charges_can_be_the_lowest": true, "mass_weighted_distortion_angstrom_root_u": 3.2, "from the edges of In₀.₅Ga₀.₅As, eV": {"over_valence": 0.23, "under_conduction": 0.29}, "from the edges of amorphous Al₂O₃, eV": {"over_valence": 2.61, "under_conduction": 2.82}, "at the fixed atoms of charge +2": {"vertical_level_eV": 0.49, "relaxation_energy_eV": 0.26}, "at the fixed atoms of charge +1": {"vertical_level_eV": -0.03, "relaxation_energy_eV": 0.26}, "eV in a cell of twice the area": 0.27}}, {"charges": "+1/0", "eV": {"HSE06": 0.43, "HISS": 0.54, "TASK": 0.42, "r²SCAN": 0.26}, "against In₀.₅Ga₀.₅As": {"in the gap": ["HSE06", "HISS", "TASK"], "over the conduction edge": ["r²SCAN"]}, "in_HSE06": {"both_charges_can_be_the_lowest": true, "mass_weighted_distortion_angstrom_root_u": 16.5, "note": "The two charges differ in their bonds, so the distortion and any relaxation energy include that rebonding, which may have a barrier.", "from the edges of In₀.₅Ga₀.₅As, eV": {"over_valence": 0.43, "under_conduction": 0.09}, "from the edges of amorphous Al₂O₃, eV": {"over_valence": 2.81, "under_conduction": 2.62}, "at the fixed atoms of charge +1": {"vertical_level_eV": 0.7, "relaxation_energy_eV": 0.26}, "at the fixed atoms of charge 0": {"vertical_level_eV": -0.2, "relaxation_energy_eV": 0.63}, "eV in a cell of twice the area": 0.41}}], "U = E(q+1) + E(q−1) − 2E(q), in eV, by q": {"+1": {"HSE06": 0.2, "HISS": 0.16, "TASK": 0.28, "r²SCAN": 0.28}, "0": {"r²SCAN": 0.91}}, "charge_states": [{"charge": "+2", "formation_energy_eV": {"HSE06": 1.49, "HISS": 1.39, "r²SCAN": 1.86}, "in_HSE06": {"net_spin_moment_mu_B": 0, "atoms": [{"atom": "As263", "bonds_angstrom": {"As95": 2.417, "As94": 2.463, "As80": 2.472, "As77": 2.481}, "bond_angles_degrees": [103.5, 107.0, 110.6, 111.0, 111.5, 112.7], "iao_charge": 0.35}], "new_bonds_angstrom": {"As77–As263": 2.48, "As80–As263": 2.47, "As94–As263": 2.46, "As95–As263": 2.42}, "largest_move_of_a_host_atom_angstrom": {"within 5 Å": 0.19, "beyond": 0.27}, "localised_orbitals": [{"eV": 0.43, "spin": "both", "filling": 0.0, "share_on_the_near_atoms": 0.68, "largest_shares": {"As77": 0.14, "As80": 0.13, "As263": 0.11, "As94": 0.1}}], "included_correction_for_periodic_images_eV": 0.16, "near_atoms_angstrom": {"As263": [0.37, -0.57, -0.46], "As94": [1.74, 0.72, 1.14], "As77": [-1.01, 0.96, -1.85], "As95": [-1.15, -1.8, 0.95], "As80": [1.72, -2.09, -1.86], "Ga102": [0.18, 1.97, 2.65], "In85": [-2.67, 2.37, -0.25], "O108": [-0.81, 0.67, 3.6], "In101": [-2.62, -0.33, 3.06], "As93": [-0.99, 3.73, 1.22], "In81": [3.32, 2.39, -0.28], "Ga104": [0.18, -3.47, 2.19], "Ga70": [0.43, 2.4, -3.35], "In69": [-2.61, -0.59, -3.35], "As90": [-4.13, 0.62, 1.04], "In87": [-2.63, -3.47, -0.49], "O116": [0.12, -2.38, 3.76]}}, "change of HSE06's formation energy in a cell of twice the area, eV": 0.02, "higher_forms_without_the_electronic_search": {"r²SCAN": [{"eV_higher": 0.47, "net_spin_moment_mu_B": 0, "new_bonds_angstrom": {"As77–As263": 2.45, "As80–As94": 2.49, "As94–As263": 2.37, "As95–As263": 2.44, "In97–O112": 2.23, "Ga102–As263": 2.57, "Al143–O184": 1.81}, "broken_bonds_angstrom": {"As94–In97": 4.04, "As94–Ga102": 3.62, "In99–O184": 2.99, "O112–Al143": 2.69}}, {"eV_higher": 0.53, "net_spin_moment_mu_B": 0, "new_bonds_angstrom": {"As77–As263": 2.48, "As80–As95": 2.48, "As94–As263": 2.46, "As95–As263": 2.39}, "broken_bonds_angstrom": {"As95–In101": 4.7}}]}}, {"charge": "+1", "formation_energy_eV": {"HSE06": 1.72, "HISS": 1.78, "r²SCAN": 1.84}, "in_HSE06": {"net_spin_moment_mu_B": 1, "atoms": [{"atom": "As263", "bonds_angstrom": {"As95": 2.454, "As94": 2.541, "As80": 2.566, "As77": 2.574}, "bond_angles_degrees": [101.5, 105.1, 108.0, 112.5, 113.9, 114.4], "iao_charge": 0.26}], "new_bonds_angstrom": {"As77–As263": 2.57, "As80–As263": 2.57, "As94–As263": 2.54, "As95–As263": 2.45}, "largest_move_of_a_host_atom_angstrom": {"within 5 Å": 0.13, "beyond": 0.08}, "hirshfeld_spins": {"As77": 0.19, "As80": 0.18, "As94": 0.14, "As263": 0.08}, "hyperfine_couplings_MHz": [{"atom": "As263", "isotope": "As-75", "isotropic": 2526.5, "principal_values": [2501.9, 2513.1, 2564.7]}, {"atom": "As77", "isotope": "As-75", "isotropic": 275.5, "principal_values": [208.5, 210.4, 407.6]}, {"atom": "As80", "isotope": "As-75", "isotropic": 274.4, "principal_values": [209.6, 211.9, 401.6]}, {"atom": "As94", "isotope": "As-75", "isotropic": 176.5, "principal_values": [123.5, 127.2, 278.9]}], "localised_orbitals": [{"eV": 0.02, "spin": "up", "filling": 1.0, "share_on_the_near_atoms": 0.71, "largest_shares": {"As77": 0.16, "As80": 0.15, "As94": 0.12, "As263": 0.12}}, {"eV": 0.65, "spin": "down", "filling": 0.0, "share_on_the_near_atoms": 0.7, "largest_shares": {"As77": 0.15, "As80": 0.14, "As94": 0.11, "As263": 0.11}}], "included_correction_for_periodic_images_eV": 0.04, "near_atoms_angstrom": {"As263": [0.39, -0.51, -0.48], "As94": [1.76, 0.77, 1.24], "As95": [-1.14, -1.78, 0.96], "As77": [-1.12, 1.03, -1.88], "As80": [1.74, -2.19, -1.88], "Ga102": [0.19, 2.03, 2.69], "In85": [-2.72, 2.4, -0.28], "O108": [-0.8, 0.68, 3.6], "In101": [-2.59, -0.36, 3.01], "As93": [-1.02, 3.73, 1.21], "In81": [3.3, 2.39, -0.24], "Ga104": [0.17, -3.46, 2.18], "Ga70": [0.35, 2.4, -3.34], "In69": [-2.64, -0.56, -3.35], "As90": [-4.15, 0.63, 1.03], "In87": [-2.63, -3.43, -0.48], "O116": [0.13, -2.39, 3.77]}}, "change of HSE06's formation energy in a cell of twice the area, eV": 0.05, "higher_forms_without_the_electronic_search": {"r²SCAN": [{"eV_higher": 0.25, "net_spin_moment_mu_B": 1, "new_bonds_angstrom": {"As77–As263": 2.46, "As94–H114": 1.51, "As95–As263": 2.44, "In97–O112": 2.33, "Ga102–As263": 2.74, "Al143–O184": 1.83}, "broken_bonds_angstrom": {"In99–O184": 2.98, "Ga102–H114": 2.98, "O112–Al143": 2.62}}]}}, {"charge": "0", "formation_energy_eV": {"HSE06": 2.15, "HISS": 2.32, "r²SCAN": 2.1}, "in_HSE06": {"net_spin_moment_mu_B": 0, "atoms": [{"atom": "As263", "bonds_angstrom": {"As95": 2.431, "As77": 2.448, "Ga102": 2.499}, "bond_angles_degrees": [93.7, 107.2, 110.0], "iao_charge": 0.02}, {"atom": "Ga102", "bonds_angstrom": {"O108": 1.882, "As94": 2.431, "As263": 2.499, "As93": 2.562}, "bond_angles_degrees": [83.7, 107.5, 107.9, 110.4, 113.8, 125.5], "iao_charge": 0.34, "iao_charge_in_the_clean_stack": 0.43}, {"atom": "H114", "bonds_angstrom": {"As94": 1.506}, "iao_charge": 0.01, "iao_charge_in_the_clean_stack": -0.12}], "new_bonds_angstrom": {"As77–As263": 2.45, "As94–H114": 1.51, "As95–As263": 2.43, "Ga102–As263": 2.5}, "broken_bonds_angstrom": {"Ga102–H114": 3.21}, "largest_move_of_a_host_atom_angstrom": {"within 5 Å": 1.8, "beyond": 0.21}, "included_correction_for_periodic_images_eV": -0.01, "near_atoms_angstrom": {"As263": [0.0, 0.0, 0.0], "As95": [-1.28, -1.83, 0.97], "As77": [-1.27, 1.02, -1.83], "Ga102": [-0.27, 1.47, 2.0], "As80": [1.45, -2.09, -1.79], "As94": [2.16, 1.52, 1.96], "O108": [-0.88, 0.56, 3.53], "In85": [-2.84, 2.49, -0.34], "In101": [-2.67, -0.53, 2.94], "Ga70": [0.31, 2.33, -3.28], "Ga104": [0.15, -3.45, 2.16], "As93": [-1.11, 3.76, 1.19], "In81": [3.34, 2.47, -0.22], "In69": [-2.67, -0.63, -3.34], "As90": [-4.16, 0.65, 0.97], "In87": [-2.67, -3.44, -0.56], "O116": [0.14, -2.41, 3.78], "H114": [2.59, 2.62, 2.9]}}, "change of HSE06's formation energy in a cell of twice the area, eV": 0.03, "higher_forms_without_the_electronic_search": {"HSE06": [{"eV_higher": 0.06, "net_spin_moment_mu_B": 0, "new_bonds_angstrom": {"As77–As263": 2.61, "As80–As263": 2.63, "As94–As263": 2.64, "As95–As263": 2.48}}], "r²SCAN": [{"eV_higher": 0.04, "net_spin_moment_mu_B": 0, "new_bonds_angstrom": {"As77–As263": 2.46, "As94–H114": 1.51, "As95–As263": 2.44, "Ga102–As263": 2.5}, "broken_bonds_angstrom": {"Ga102–H114": 3.2}}, {"eV_higher": 0.38, "net_spin_moment_mu_B": 0, "new_bonds_angstrom": {"As77–As263": 2.48, "As80–As263": 2.46, "As95–As263": 2.43}}, {"eV_higher": 0.43, "net_spin_moment_mu_B": 0, "new_bonds_angstrom": {"As80–As263": 2.5, "As94–As263": 2.46, "As95–As263": 2.44}}, {"eV_higher": 0.51, "net_spin_moment_mu_B": 0, "new_bonds_angstrom": {"As77–As263": 2.49, "As80–As263": 2.5, "As94–As263": 2.47}}, {"eV_higher": 0.61, "net_spin_moment_mu_B": 0, "new_bonds_angstrom": {"As77–As263": 2.49, "As94–As263": 2.47, "As95–As263": 2.43}}, {"eV_higher": 0.8, "net_spin_moment_mu_B": 0, "new_bonds_angstrom": {"As77–As263": 2.49, "As94–As263": 2.41, "As95–As263": 2.45, "Ga102–As263": 2.54}, "broken_bonds_angstrom": {"As94–Ga102": 3.64}}]}}], "HSE06's levels beyond that range, without the electronic search, eV": {"0/−1": 1.51, "0/−2": 1.24}, "agreement_of_the_functionals": {"formation_energies_of_one_sign": "3 of 3"}, "run_times": ["r²SCAN relaxation in our DFT code, 35 runs (262 atoms): 150 to 2,042 s each on 16 vCPUs (AMD EPYC, Intel Xeon, Intel Xeon 6975P-C).", "search of the defect's forms with the learned potential PET-MAD, 2 runs (262 atoms): 120 to 300 s each on 16 vCPUs (AMD EPYC, Intel Xeon).", "r²SCAN single point with a search for lower states in our DFT code, 6 runs (262 atoms): 114 to 453 s each on 32 vCPUs (AMD EPYC, Intel Xeon).", "r²SCAN rough single points on the proposed forms in our DFT code, 6 runs (262 atoms): 39 to 257 s each on 16 vCPUs (AMD EPYC, Intel Xeon, Intel Xeon 6975P-C).", "relaxations with a learned potential, and not DFT, 10 runs (262 atoms): 5 to 13 s each on one shared H100.", "HSE06 relaxation in our DFT code, 8 runs (262 atoms): 271 to 847 s each on 32 vCPUs (AMD EPYC, Intel Xeon).", "HSE06 single point with a search for lower states in our DFT code (262 atoms): 55 s on one H200.", "HSE06 single point with a search for lower states in our DFT code, 7 runs (262 atoms): 54 to 62 s each on one H100.", "HISS single point with a search for lower states in our DFT code, 4 runs (262 atoms): 70 to 74 s each on one H100.", "TASK single point with a search for lower states in our DFT code, 3 runs (262 atoms): 16 to 19 s each on one H100.", "TASK single point with a search for lower states in our DFT code (262 atoms): 143 s on 32 vCPUs (AMD EPYC).", "r²SCAN relaxation in our DFT code (262 atoms): 25 s on one H100.", "HSE06 relaxation in our DFT code (524 atoms): 81 s on one H200.", "HSE06 relaxation in our DFT code, 3 runs (524 atoms): 67 to 138 s each on one H100."]}